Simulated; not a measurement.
{"formula": "CsMnI3", "space_group": "P6_3/mmc", "property": "lattice thermal conductivity", "of": {"temperature_K": 600}, "method": {"name": "the phonons' Boltzmann equation with three-phonon, four-phonon and isotope scattering but none by spins, and wave-like tunnelling between branches, on forces from r²SCAN+U+rVV10", "program": "The DFT code, phono3py 4.13 and FourPhonon 1.3, with our own scripts for the force constants", "known_error": "In our tests near 300 K, some in PBEsol, crystals that were too anharmonic for this method or had imaginary modes came out at 0.3 to 4 times the measured value."}, "notes": ["Wavevectors q are in the reciprocal axes of the conventional cell.", "The values leave out spin–orbit coupling.", "The remaining notes are on the crystal's structure and ground state.", "In our tests on five chlorides and bromides, the gap in r²SCAN with a U was up to 1.5 eV too narrow.", "With spin–orbit coupling a gap in r²SCAN+U+rVV10 is usually too narrow, so it needn't be nearer the real one than the gap without.", "r²SCAN+U+rVV10 can choose the wrong magnetic order, or give one to a crystal that really has none."], "caution": "Some of these results are doubtful; see the notes after them.", "values": {"conductivity_W_per_m_K": null}, "structure": {"cell": {"a": 8.157, "c": 6.883}, "sites": [["Cs", "2c", "1/3", "2/3", 0.25], ["Mn", "2a", 0, 0, 0], ["I", "6h", 0.8341, 0.6682, 0.25]], "relaxed_in": "r²SCAN+U+rVV10 (U = 1.7 eV on Mn)", "starting_structure": "a measured one from the Crystallography Open Database"}, "ground_state": {"method": "r²SCAN+U+rVV10", "program": "dft", "energy_above_hull_meV_per_atom": 0, "magnetic_order": "antiferromagnetic"}, "notes_on_the_results": {"notes": ["The conductivity isn't settled, since in displacements as large as thermal motion's at 600 K the cubic forces are 40.5% of the harmonic ones, and we trust force constants of the lattice at rest only up to 30%. The fitted force constants give no imaginary phonon.", "Its phonons' widths are on average 24.1% of their frequencies, counting none as over 100%, where we trust this perturbation theory only up to 8%. Without four-phonon scattering, whose calculated rates are unsure once they are so high, the mean width would be 13.8%. The solution itself came to 0.25 W/(m K), as a mean over directions. That and the figures below may be far off, and count as no values. In our tests, crystals that were too anharmonic mostly came out at 0.4 to 0.9 times their measured conductivities, but CuI at 4 times. The force constants were fitted to the forces in 34 randomly displaced supercells, with Born charges found by perturbation theory with PBEsol+U, on the crystal as relaxed in that, with a U of 3.9 eV on Mn.", "By direction, the solution came to 0.16 W/(m K) in the plane of a and b, and 0.41 along c.", "The forces are those of the antiferromagnetic state that was calculated, at 0 K. Its spins then have less symmetry than the crystal, so the fit averages the force constants over their domains, and misses the harmonic forces by 0.9%. Heat that the spins carry is left out, and so is their scattering of phonons. That scattering would lower the lattice's part, above all where the spins are disordered. In our test at 300 K, MnF₂, MnO and MnTe, and NiO and Fe₂O₃ with a U, came out at 0.7 to 1.4 times their measured conductivities, but Cr₂O₃ at 3.4 times.", "The heat capacity is 1.04 MJ/(m³ K). In displacements as large as classical thermal motion's, the cubic forces are 40% of the harmonic ones. The strongest bonds set that figure, which says little of a loosely held atom. Over all the modes, most of which carry little heat, the phonons' widths are on average 24.1% of their frequencies, and would be 13.8% without four-phonon scattering. Four-phonon collisions make 35% of the scattering of those that carry the heat.", "Half of the heat is carried by phonons below 27 cm⁻¹, and nine tenths below 126, in a spectrum that reaches 182. Half is carried by free paths of over 1.5 nm, in modes that hold 3.2% of the heat capacity. Half is carried by phonons that are faster than 1.4 km/s, and half by those that live longer than 0.94 ps. These medians follow whichever modes still carry the heat, so more scattering can raise them. Those figures are of the mean over directions. In the worst one, half of the heat is carried by modes that hold 0.39% of the heat capacity, and the carriers' velocities have a median component that way of 1.1 km/s, and their lifetimes a median of 2.4 ps. In the best, those are 3.3%, 1.6 km/s and 0.76 ps.", "By frequency, in steps of 20 cm⁻¹ from zero, the shares of the heat are 34, 23, 15, 10, 3, 2 and 7%, with 5% above 140. By branch, counted from the lowest at each wavevector, the first 6 carry 20, 18, 14, 2, 1 and 1%, and the other 24 together 43%.", "These are the 8 modes with the largest shares of the heat on this mesh of 891 wavevectors, each with its number of equivalent wavevectors, its frequency, speed and lifetime, and their joint share: branch 3 at q = (1/9, 0, 0), ×6, 13 cm⁻¹, 2.5 km/s, 8.0 ps, 4.4%; branch 3 at q = (1/9, 0, 1/11), ×12, 14 cm⁻¹, 2.0 km/s, 4.2 ps, 2.6%; branch 2 at q = (1/9, 0, 1/11), ×12, 11 cm⁻¹, 1.7 km/s, 5.5 ps, 2.5%; branch 2 at q = (1/9, 0, 0), ×6, 8 cm⁻¹, 1.4 km/s, 14 ps, 2.4%; branch 1 at q = (1/9, 1/9, 1/11), ×12, 12 cm⁻¹, 2.3 km/s, 3.0 ps, 2.0%; branch 1 at q = (2/9, 1/9, 1/11), ×24, 14 cm⁻¹, 2.3 km/s, 1.6 ps, 1.8%; branch 1 at q = (2/9, 0, 1/11), ×12, 13 cm⁻¹, 2.3 km/s, 2.6 ps, 1.6%; branch 1 at q = (1/3, 1/9, 1/11), ×24, 15 cm⁻¹, 2.2 km/s, 1.4 ps, 1.4%. The modes nearest Γ also stand for the longer waves that the mesh misses, so their shares, and those of the lowest frequencies, depend on the mesh. The four-phonon rates are sampled at random, so the lifetime and share of a mode that is scattered mostly that way can be far off.", "It would be 41% higher without four-phonon scattering, the same with one isotope of each element, and 1% higher by relaxation times. Tunnelling between modes gives 41% of it, or 0.10 W/(m K), which is left out of the shares of the heat above. Our own correction for the longest sound waves, which phono3py's mesh samples poorly, gives 4% of the conductivity. In grains of 100 nm, whose walls scatter every phonon, it is 0.24 W/(m K), or 96% as much. That includes 0.10 W/(m K) of tunnelling, which was calculated again with the walls' scattering added to the modes' widths. Of the heat in those grains, tunnelling aside, half is carried below 29 cm⁻¹ and nine tenths below 126, and the lowest three branches carry 51%. With tunnelling, the conductivity within such a grain is 0.16 W/(m K) along a, 0.16 along b and 0.41 along c. Tunnelling isn't calculated again for the mean values without four-phonon scattering and with one isotope of each element, but is held at 0.10 W/(m K).", "By the fitted force constants, the lowest optical mode at Γ is 21 cm⁻¹, moving the atoms mostly perpendicular to c, with 100% of its kinetic energy on I; and the lowest mode of the waves that double the cell, at M, is 9 cm⁻¹, moving the atoms mostly along c, with 85% of its kinetic energy on I and 12% on Mn. Under 40 cm⁻¹ the fit can be off by tens of cm⁻¹, and can hide a weak instability. A mode can be low because its atoms are heavy, so these shares needn't show which atom is held most loosely.", "At 600 K its phonons are strongly damped. Heat then also shifts their frequencies, which is left out, and can change the value by a third or more.", "In its harmonic spectrum, by frozen waves, a mode at Γ or on the zone's boundary is too soft, beside the calculation's noise, to be sure of its frequency or that it's real.", "The remaining notes are on the crystal's structure and ground state.", "The ground state's band edges weren't searched for again with spin–orbit coupling, so its gap with that may be too wide."]}, "run_times": {"this_property": ["Drawing of randomly displaced supercells: 1 s on 4 vCPUs (AMD EPYC).", "r²SCAN+U+rVV10 single point, 38 runs (spin-polarised): from 23 s (60 atoms, 2 k-points) to 82 s (100 atoms, 2 k-points) on 16 vCPUs (AMD EPYC), summing to 29 min.", "PBEsol+U single point (20 atoms, 18 k-points, spin-polarised): 23 s on 4 vCPUs (AMD EPYC).", "PBEsol+U relaxation, 2 runs (20 atoms, spin-polarised): 17 s (48 k-points, 2 steps) and 18 s (18 k-points, 5 steps) on 16 vCPUs (AMD EPYC).", "PBEsol+U single point with band energies, 3 runs (20 atoms, 48 k-points, spin-polarised): from 20 s (bands at 12 k-points) to 58 s (bands at 68 k-points) on 16 vCPUs (AMD EPYC), summing to 2.2 min.", "PBEsol+U DFPT permittivity and Born charges with their ground state (20 atoms, 18 k-points, further k-points of its own for the field's response, spin-polarised): 97 s on 16 vCPUs (AMD EPYC).", "phono3py and FourPhonon, phonon Boltzmann transport with three-phonon scattering and randomly sampled four-phonon processes, after a fit of force constants to given forces (10 atoms, 891 three-phonon q-points): 2.1 min on 16 vCPUs (Intel Xeon).", "Together these used 9.6 vCPU-hours."]}}